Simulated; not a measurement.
{"formula": "Y6Ge2SbS3", "space_group": "C2/m", "property": "optical response and colour of a metal", "method": {"name": "r²SCAN", "program": "dft", "known_error": "In our tests on 21 metals, its reflectance near 633 nm missed the measured one by 4 percentage points in the median, but by 19 to 28 in copper, TiN and AuAl₂, and in an earlier test by 38 in VN."}, "notes": ["The spectrum is that of independent particles, without local fields or spin–orbit coupling. The free electrons' damping isn't calculated, but taken as 0.1 eV. The transitions between bands are smeared by 0.1 eV, and their lifetimes, which would smooth peaks and dips, are left out.", "A reflectance is a flat surface's at normal incidence, and the colour is that of its mirror reflection in daylight. They and ε are means over polarisations. The film is free-standing and has that mean ε, and the sunlight is AM1.5G. The sphere is far smaller than the wavelength, and a value for a range is a mean over photon energy.", "The lowest plasmon is taken as the first energy at which ε₁ rises through zero with an ε₂ under 2, or under 5 if that zero is sharp. The strongest peak of energy loss can lie far higher. Over 8 eV ε₁ often grazes zero, so the plasmon can be many eV wide, and another zero could have counted. Its energy hasn't been tested against measurement."], "values": {"unscreened_plasma_energy_of_free_electrons_eV": 3.17, "least_unscreened_plasma_energy_over_polarisations_eV": 3.01, "polarisation_of_plasmon_and_onset": "none, as they are those of the mean ε", "lowest_plasmon_eV": 16.04, "interband_onset_eV": null, "reflectance_percent": {"450 nm": 33, "550 nm": 33, "633 nm": 35, "650 nm": 36}, "permittivity_at_633_nm": {"ε1": 5.8, "ε2": 9.5}, "interband_ε2": {"0.5 eV": 1.4, "0.75 eV": 2.5, "1 eV": 6.3, "1.25 eV": 8.7, "1.5 eV": 9.6, "2 eV": 9.3, "3 eV": 8.6, "5 eV": 7.6}, "colour_CIELAB": {"L*": 65, "a*": 1, "b*": 0, "C*": 1}, "sunlight_absorbed_by_an_opaque_piece_percent": 63, "daylight_through_a_10_nm_film_percent": 44, "width_of_hyperbolic_range_eV": 0.0, "absorption_of_a_small_sphere_in_water_um2_per_um3": {"400 to 700 nm": 15, "700 to 1350 nm": 6.4}, "mean_interband_ε2_from_800_to_2500_nm": 5.9}, "structure": {"cell": {"a": 17.809, "b": 4.102, "c": 8.187, "beta": 102.7}, "sites": [["Y", "4i", 0.1689, 0, 0.5812], ["Y", "4i", 0.1722, 0, 0.0937], ["Y", "4i", 0.4972, 0, 0.7352], ["Ge", "4i", 0.3334, 0, 0.6657], ["Sb", "2a", 0, 0, 0], ["S", "2c", 0, 0, 0.5], ["S", "4i", 0.3345, 0, 0.1663]], "relaxed_in": "r²SCAN", "starting_structure": "a calculated one from the Alexandria database"}, "ground_state": {"method": "r²SCAN", "program": "dft", "energy_above_hull_meV_per_atom": 49, "magnetic_order": "none"}, "notes_on_the_results": {"notes": ["The free electrons' plasma energy is 3.17 eV (3.3 along b, 3.2 at 32° from c and 3.0 at 20° from a). The mean ε₁ first rises through zero at 0.78 eV, but with an ε₂ of 5.0 that is too damped to count as a plasmon. With such a loss a zero counts only if its width is under a fifth of its energy, and this one's width is 0.21 eV, which depends on the assumed damping. The lowest zero that is sharp, or has little loss, is the plasmon at 16.04 eV.", "Up to 8 eV, the mean ε₂ of the transitions between bands has a local peak of 10 at 1.7 eV. It is already over 1 at 0.3 eV, the lowest energy that is looked at, so no onset is given. A clear window, in which it stays under 1 just above the plasmon, is looked for only where the plasmon lies under 5 eV.", "At 633 nm, depending on the polarisation, the reflectance runs from 33 to 39%, a contrast of 6 points.", "Between 0.5 and 5 eV, a small sphere of it in water absorbs with its most prominent peak at 0.77 eV, where its cross-section for each volume is 16 μm² per μm³ and ε is −3.3 + 2.7i for the polarisation that absorbs most. By 5 eV that cross-section has risen further, to 43. The sphere's plasmon needs ε₁ near −3.5 and a small ε₂.", "From 6.18 eV to 7.17 eV, ε₁ is negative for one polarisation and positive for another, and that is the widest of several such stretches. But to count as hyperbolic it has to be larger in size than ε₂ in both, and no such range is 0.05 eV wide. Within that stretch it comes nearest at 7.00 eV, where ε is −1.2 + 6.6i along b and 1.3 + 7.3i at 38° from c."]}, "run_times": {"this_property": ["r²SCAN single point with independent-particle optics (12 atoms, 240 k-points, 120-point k-mesh for the optics, 177 bands, k·p interpolation between the k-points): 47 s on 16 vCPUs (AMD EPYC)."]}}